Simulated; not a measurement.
{"series": "Scattering at one chosen face of each conductor, with one of its outermost atoms missing from the cell", "what_changes": "the conductor, and with it the face", "about": "These values are gathered from the members' own records, and the series may have further members that aren't given here. A pair of members is compared in the methods that have both. The methods disagree on it if two put it in opposite orders, each by more than any stated margin, and it's otherwise too close to tell if one is within that margin. Signs are counted likewise. A percentage is null where the mean size is within the margin. Agreement between methods doesn't show that they're right.", "quantities": [{"quantity": "the defect's cross-section, in Å²", "methods_and_checks": ["Plane-wave PAW DFT in the DFT code gave the probabilities with which the face reflects each Bloch state at the Fermi level of a half-infinite crystal into each other one. Boltzmann's equation then gave what that costs a current along the face, with the crystal's own band velocities and one mean free path for all states. Nothing is fitted. Structures were relaxed in r²SCAN (with rVV10 under a sheet), in cells about 1 nm wide, but for steps and ordered layers. A learned potential first relaxed any defects and roughness, and annealed or melted any cover that was laid at random, which may have ordered. All methods share those structures. Faces and their endings were chosen by their geometry, and not by their energies. drift_lost is 0 for a face that keeps every electron's velocity along it, and 1 for a diffuse one, and it passes 1 where electrons are turned back. One minus it is the specularity that gives a thick film the same resistivity under Fuchs' boundary condition on this crystal's own Fermi surface. That isn't the one that the free-electron formula would fit, nor the share that keeps its wavevector. The added resistivity times the thickness is for one such face on a film that is much thicker than the mean free path, and doesn't depend on that path. Both are means over the current's directions in the face, unless one is named. A point defect's cross-section is the rise in drift_lost over the flat bare face's, times the area for each defect. The atoms are frozen. Left out are roughness on scales beyond the cell, any conduction by surface states or by a covering layer itself, collisions while an electron lingers at the face, and a thin film's own quantised bands. This method missed its lab check. The main method differed from 14 measured rises in resistivity of thin single-crystal films, of 6 elemental metals, by a factor of 1.8 on average (all too low), with a guessed roughness or cover and the other face diffuse. In the one magnet it was over fourfold too low. It differed from 12 measured effects of covering or roughening a face by a factor of 2.0 on average, and on differences between one metal's covers did hardly better than predicting none. Nearly all of those measurements are from one laboratory. No compound has a firm check. Earlier calculations of scattering at faces missed too. For adsorbates in eight small cells, a cutoff of 570 eV, a thicker slab and a denser self-consistent mesh each moved drift_lost by at most 1.5%, four times the summed k-points by at most 3% (but one bare face's by 7%), and a deeper and finer relaxation by at most 6%. Cells 1.5 times as wide moved it by at most 3% for four rough faces and by +13% for an oxidised one, and raised four lone adsorbates' cross-sections by 0 to 23%. A smearing of 0.2 eV can itself change a face's reflections. Quantum wave packets, in tight-binding models fitted to DFT, were run on wide unrelaxed films 4 to 10 nm thick, with a lifetime of 15 fs. Their rise over the bulk's resistivity was the following multiple of this model's for the same finite film: 1.07 to 1.4 for rough Cu(111) and Cu(100), 1.4 to 1.6 for rough Rh(111), 1.6 to 2.4 for rough Mo(100), 0.8 to 0.9 for flat Cu(111), 1.2 to 1.3 for flat Rh(111), and 1.6 to 1.9 for flat Mo(100). On flat Cu(100) they gave a rise of 2 to 4%, where this model gives under 0.5%."], "members": [{"member": "Cu(111)", "note": "It has one in each 89 Å².", "r²SCAN": 10.1, "PBEsol": 9.8, "LAK": 10.5}, {"member": "Al(111)", "note": "It has one in each 111 Å².", "r²SCAN": 16.9, "PBEsol": 15.1, "LAK": 18.0}, {"member": "Co(0001)"}, {"member": "Ir(111)", "note": "It has one in each 102 Å².", "r²SCAN": 19.0, "PBEsol": 17.1, "LAK": 21.3, "PBEsol+SOC": 20.9}, {"member": "Mo(110)", "note": "It has one in each 112 Å².", "r²SCAN": 37.6, "PBEsol": 37.7, "LAK": 38.2}, {"member": "Rh(111)", "note": "It has one in each 100 Å².", "r²SCAN": 15.8, "PBEsol": 15.7, "LAK": 15.7}, {"member": "Ru(0001)", "note": "It has one in each 101 Å².", "r²SCAN": 50.3, "PBEsol": 50.9, "LAK": 49.9}, {"member": "W(110)", "note": "It has one in each 114 Å².", "r²SCAN": 41.8, "PBEsol": 36.4, "LAK": 43.6, "PBEsol+SOC": 44.3}]}, {"quantity": "the rise in resistivity times thickness for one defect on each nm², in µΩ cm nm", "methods_and_checks": ["Plane-wave PAW DFT in the DFT code gave the probabilities with which the face reflects each Bloch state at the Fermi level of a half-infinite crystal into each other one. Boltzmann's equation then gave what that costs a current along the face, with the crystal's own band velocities and one mean free path for all states. Nothing is fitted. Structures were relaxed in r²SCAN (with rVV10 under a sheet), in cells about 1 nm wide, but for steps and ordered layers. A learned potential first relaxed any defects and roughness, and annealed or melted any cover that was laid at random, which may have ordered. All methods share those structures. Faces and their endings were chosen by their geometry, and not by their energies. drift_lost is 0 for a face that keeps every electron's velocity along it, and 1 for a diffuse one, and it passes 1 where electrons are turned back. One minus it is the specularity that gives a thick film the same resistivity under Fuchs' boundary condition on this crystal's own Fermi surface. That isn't the one that the free-electron formula would fit, nor the share that keeps its wavevector. The added resistivity times the thickness is for one such face on a film that is much thicker than the mean free path, and doesn't depend on that path. Both are means over the current's directions in the face, unless one is named. A point defect's cross-section is the rise in drift_lost over the flat bare face's, times the area for each defect. The atoms are frozen. Left out are roughness on scales beyond the cell, any conduction by surface states or by a covering layer itself, collisions while an electron lingers at the face, and a thin film's own quantised bands. This method missed its lab check. The main method differed from 14 measured rises in resistivity of thin single-crystal films, of 6 elemental metals, by a factor of 1.8 on average (all too low), with a guessed roughness or cover and the other face diffuse. In the one magnet it was over fourfold too low. It differed from 12 measured effects of covering or roughening a face by a factor of 2.0 on average, and on differences between one metal's covers did hardly better than predicting none. Nearly all of those measurements are from one laboratory. No compound has a firm check. Earlier calculations of scattering at faces missed too. For adsorbates in eight small cells, a cutoff of 570 eV, a thicker slab and a denser self-consistent mesh each moved drift_lost by at most 1.5%, four times the summed k-points by at most 3% (but one bare face's by 7%), and a deeper and finer relaxation by at most 6%. Cells 1.5 times as wide moved it by at most 3% for four rough faces and by +13% for an oxidised one, and raised four lone adsorbates' cross-sections by 0 to 23%. A smearing of 0.2 eV can itself change a face's reflections. Quantum wave packets, in tight-binding models fitted to DFT, were run on wide unrelaxed films 4 to 10 nm thick, with a lifetime of 15 fs. Their rise over the bulk's resistivity was the following multiple of this model's for the same finite film: 1.07 to 1.4 for rough Cu(111) and Cu(100), 1.4 to 1.6 for rough Rh(111), 1.6 to 2.4 for rough Mo(100), 0.8 to 0.9 for flat Cu(111), 1.2 to 1.3 for flat Rh(111), and 1.6 to 1.9 for flat Mo(100). On flat Cu(100) they gave a rise of 2 to 4%, where this model gives under 0.5%."], "members": [{"member": "Cu(111)", "note": "It has one in each 89 Å².", "r²SCAN": 1.18, "PBEsol": 1.14, "LAK": 1.23}, {"member": "Al(111)", "note": "It has one in each 111 Å².", "r²SCAN": 1.6, "PBEsol": 1.35, "LAK": 1.74}, {"member": "Co(0001)"}, {"member": "Ir(111)", "note": "It has one in each 102 Å².", "r²SCAN": 1.11, "PBEsol": 1.0, "LAK": 1.26, "PBEsol+SOC": 1.3}, {"member": "Mo(110)", "note": "It has one in each 112 Å².", "r²SCAN": 3.96, "PBEsol": 3.86, "LAK": 4.16}, {"member": "Rh(111)", "note": "It has one in each 100 Å².", "r²SCAN": 0.82, "PBEsol": 0.82, "LAK": 0.81}, {"member": "Ru(0001)", "note": "It has one in each 101 Å².", "r²SCAN": 3.6, "PBEsol": 3.66, "LAK": 3.58}, {"member": "W(110)", "note": "It has one in each 114 Å².", "r²SCAN": 6.08, "PBEsol": 4.89, "LAK": 7.12, "PBEsol+SOC": 6.98}]}]}